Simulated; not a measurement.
{"formula": "MgSiO3", "space_group": "C2/c", "property": "effective masses", "method": {"name": "r²SCAN without spin–orbit coupling or phonons, as the bare bands' conductivity masses, averaged over each edge's carriers at 300 K", "program": "The DFT code and BoltzTraP2 26.3.1"}, "notes": ["A carrier's mass is the harmonic mean over directions.", "The distance to the next band is the least at one k-point, among the states within 0.1 eV of the edge.", "Coordinates of k are in the reciprocal axes of the conventional cell.", "The remaining notes are on the crystal's structure and ground state.", "The gap in r²SCAN is typically 20 to 30% too narrow, by our tests."], "caution": "Some of these results are doubtful; see the notes after them.", "values": {"electron_mass_mₑ": 0.45, "electron_masses_by_direction_mₑ": {"normal to the ab plane": 0.43, "along b": 0.45, "along a": 0.47}, "electron_density_of_states_mass_mₑ": 0.45, "effective_density_of_conduction_states_at_300_K_per_cm3": 7.5e+18, "conduction_bottom_at": "Γ", "distance_to_the_next_conduction_band_eV": 3.06, "hole_mass_mₑ": 4.3, "hole_masses_by_direction_mₑ": {"at 23° from c": 2.3, "at 23° from the normal to the bc plane": 6.3, "along b": 9.5}, "hole_density_of_states_mass_mₑ": 4.5, "effective_density_of_valence_states_at_300_K_per_cm3": 2.4e+20, "valence_top_at": "zone-boundary point k = (1, 0, 0)", "distance_to_the_next_valence_band_eV": 0.3}, "structure": {"cell": {"a": 10.063, "b": 8.719, "c": 5.309, "beta": 112.49}, "sites": [["Mg", "4e", 0, 0.0977, 0.25], ["Mg", "4e", 0, 0.7378, 0.25], ["Si", "8f", 0.2081, 0.4097, 0.2038], ["O", "8f", 0.1183, 0.0931, 0.6648], ["O", "8f", 0.1223, 0.2521, 0.1579], ["O", "8f", 0.1513, 0.4709, 0.8826]], "relaxed_in": "r²SCAN", "starting_structure": "a calculated one from the Materials Project"}, "ground_state": {"method": "r²SCAN", "program": "dft", "energy_above_hull_meV_per_atom": 7, "magnetic_order": "none"}, "notes_on_the_results": {"notes": ["The remaining notes are on the crystal's structure and ground state.", "The crystal lies 7 meV per atom above another structure of this formula, a measured one (COD 1548551) in space group P2_1/c."], "on_the_method": {"known_error": "We have no test on bands as narrow as its holes', whose masses depend strongly on the functional, and whose real carriers often hop as small polarons, while in our tests the electrons' masses of 12 semiconductors were 8% off HSE06's."}}, "run_times": {"this_property": ["r²SCAN single point with band energies, 5 runs (20 atoms, 45 k-points): from 4 s (bands at 78 k-points) to 14 s (bands at 320 k-points) on 16 vCPUs (AMD EPYC), summing to 47 s.", "BoltzTraP2, band interpolation and Boltzmann transport (20 atoms, 4 bands, 406 irreducible k-points): 6 s on 4 vCPUs (AMD EPYC).", "Together these used 13 vCPU-minutes."]}}